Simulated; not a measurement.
{"material": "amorphous Si₀.₉B₀.₁O₁.₉₅ on SiGe", "family": "amorphous insulators on silicon, germanium and other cubic channels", "design": {"channel": "SiGe", "host": "Si", "guest": "B", "share": 0.1, "nitrogen": 0}, "what": "one periodic stack of amorphous Si₀.₉B₀.₁O₁.₉₅ and SiGe(001), with two interfaces", "formula": "B4Ge44O102Si84", "method": "A stack is periodic, with two abrupt interfaces on SiGe(001), and has no native oxide, interlayer, hydrogen or fixed charge. The insulator has just enough extra anions to take the electrons of the faces' cut bonds. The channel is an unstrained, ordered cell of eight atoms, and not a random alloy. The insulator was melted and quenched between the faces by the learned potential PET-MAD, with every mass set to 25 u, under restraints that keep the channel whole, its back bonds free of anions, the anions apart and the film unpolarised. Then r²SCAN relaxed it for up to about eight steps at one k-point, with the channel's inner planes held, and lined up the two sides by the potentials at their atoms. The insulator's edges are medians over 6 cells of the glass alone, which PET-MAD quenched and r²SCAN relaxed. They are from PBE0 with 1/ε∞ of exact exchange, in one snapshot of PET-MAD's zero-point and 300 K vibrations. The channel's edges are HSE06's at r²SCAN's lattice, with the valence edge raised as spin–orbit coupling raises r²SCAN's. The code is our DFT code, but for the channel's lattice and spin–orbit shift and the glass's ε∞, which are VASP's.", "check_against_measurements": {"summary": "This method failed its check, against internal photoemission from one group on 12 channels and photoemission from seven groups on silicon. Between channels, a change in the insulator's conduction edge over the channel's valence edge was 0.68 eV off (root mean square), where 0.5 was allowed and predicting no change gives 0.70. A change of insulator was 0.69 eV off for electrons, against 0.64, and 0.87 for holes, against 0.92. Without silica, both were about twice as far off as predicting no change. Against internal photoemission, the conduction edges of insulators other than silica lay 0.5 eV too low on silicon, on average, and 0.5 eV too high on germanium. Barriers for holes were 0.7 eV too high on average, and Al₂O₃'s and HfO₂'s on silicon 0.9 to 2.3 eV too high. Nine of the alloy channels weren't compared, SiGe among them. The channel's gap, which the barrier for electrons subtracts, is unchecked, as are the density, the permittivity and the bonds.", "properties": {}}, "caveats": ["The potential feels no long-range field, and it sets where the ions near the interface end up, and so the interface's dipole. Melting eight pairs again in r²SCAN moved their mean barriers by up to 0.7 eV, and the standard errors leave that out.", "A stack has a gap if r²SCAN gives it over 0.3 eV at its one k-point. The others are averaged in, and the mean is unsound if they are the majority.", "By our own rule, a cell is partly crystallised if its cations' strongest Bragg peak is over half a perfect crystal's. Glassy ones have 0.15 to 0.4 of it, and some lie between.", "The hybrid's gaps of these glasses can miss those of real films by about 2 eV either way. Silica's is 9.9 eV against a measured 8.9 (Afanas'ev and Stesmans, 2000)."], "this_stack": {"electron_barrier_ev": 2.74, "hole_barrier_ev": 6.399, "r2scan_gap_at_one_k_point_ev": 0.909}, "mean_of_all_stacks": {"electron_barrier_ev": 3.906, "hole_barrier_ev": 5.233, "percent_with_a_gap": 70.0}, "partly_crystallised": false, "strongest_bragg_peak_of_the_cations": 0.289, "mean_atom_of_the_channel_faces": {"bonds_to_insulator_anions": 2.062, "bonds_to_insulator_cations": 0.0, "bonds_along_the_face": 0.0, "share_with_under_four_bonds": 0.0}, "largest_force_left_ev_angstrom": 0.158, "quench_ps": 13.8, "structure_from_learned_potential": {"lattice_angstrom": [[11.106, 0.0, 0.0], [0.0, 11.106, 0.0], [0.0, 0.0, 32.11]], "sites_fractional": [["Si", 0.9939, 0.9894, 0.4287], ["Ge", 0.1953, 0.2038, 0.4314], ["Si", 0.0156, 0.541, 0.4338], ["Ge", 0.2363, 0.7391, 0.4318], ["Si", 0.5275, 0.0024, 0.4297], ["Ge", 0.7233, 0.2206, 0.4303], ["Si", 0.5413, 0.5166, 0.4386], ["Ge", 0.7471, 0.744, 0.4252], ["Si", 0.1057, 0.3744, 0.3938], ["Ge", 0.3725, 0.1161, 0.3931], ["Si", 0.1218, 0.8742, 0.3869], ["Ge", 0.3872, 0.6166, 0.3948], ["Si", 0.6169, 0.3727, 0.3902], ["Ge", 0.8774, 0.1211, 0.3877], ["Si", 0.6255, 0.8773, 0.3833], ["Ge", 0.8858, 0.6251, 0.3839], ["Si", 0.9983, 0.2524, 0.3462], ["Ge", 0.2492, 0.9992, 0.3458], ["Si", 0.0057, 0.7528, 0.3433], ["Ge", 0.2467, 0.4962, 0.3503], ["Si", 0.4953, 0.247, 0.3478], ["Ge", 0.7508, 0.0025, 0.3435], ["Si", 0.4987, 0.7442, 0.3465], ["Ge", 0.7452, 0.4955, 0.3462], ["Si", 0.1223, 0.125, 0.3026], ["Ge", 0.3778, 0.375, 0.3026], ["Si", 0.1223, 0.625, 0.3026], ["Ge", 0.3778, 0.875, 0.3026], ["Si", 0.6223, 0.125, 0.3026], ["Ge", 0.8778, 0.375, 0.3026], ["Si", 0.6223, 0.625, 0.3026], ["Ge", 0.8778, 0.875, 0.3026], ["Si", 0.0027, 0.0, 0.2594], ["Ge", 0.2472, 0.25, 0.2594], ["Si", 0.0027, 0.5, 0.2594], ["Ge", 0.2472, 0.75, 0.2594], ["Si", 0.5027, 0.0, 0.2594], ["Ge", 0.7472, 0.25, 0.2594], ["Si", 0.5027, 0.5, 0.2594], ["Ge", 0.7472, 0.75, 0.2594], ["Si", 0.1223, 0.375, 0.2162], ["Ge", 0.3778, 0.125, 0.2162], ["Si", 0.1223, 0.875, 0.2162], ["Ge", 0.3778, 0.625, 0.2162], ["Si", 0.6223, 0.375, 0.2162], ["Ge", 0.8778, 0.125, 0.2162], ["Si", 0.6223, 0.875, 0.2162], ["Ge", 0.8778, 0.625, 0.2162], ["Si", 0.0027, 0.25, 0.1729], ["Ge", 0.2472, 0.0, 0.1729], ["Si", 0.0027, 0.75, 0.1729], ["Ge", 0.2472, 0.5, 0.1729], ["Si", 0.5027, 0.25, 0.1729], ["Ge", 0.7472, 0.0, 0.1729], ["Si", 0.5027, 0.75, 0.1729], ["Ge", 0.7472, 0.5, 0.1729], ["Si", 0.1223, 0.125, 0.1297], ["Ge", 0.3778, 0.375, 0.1297], ["Si", 0.1223, 0.625, 0.1297], ["Ge", 0.3778, 0.875, 0.1297], ["Si", 0.6223, 0.125, 0.1297], ["Ge", 0.8778, 0.375, 0.1297], ["Si", 0.6223, 0.625, 0.1297], ["Ge", 0.8778, 0.875, 0.1297], ["Si", 0.9996, 0.007, 0.0856], ["Ge", 0.2521, 0.25, 0.0857], ["Si", 0.0045, 0.4968, 0.088], ["Ge", 0.2487, 0.7559, 0.0835], ["Si", 0.5069, 0.9989, 0.0852], ["Ge", 0.7457, 0.2536, 0.0858], ["Si", 0.5002, 0.5021, 0.0844], ["Ge", 0.7411, 0.7587, 0.0873], ["Si", 0.1193, 0.3703, 0.0439], ["Ge", 0.3969, 0.1356, 0.0428], ["Si", 0.1256, 0.8945, 0.041], ["Ge", 0.3835, 0.6308, 0.0389], ["Si", 0.6239, 0.3796, 0.0408], ["Ge", 0.8886, 0.1458, 0.0421], ["Si", 0.6268, 0.8819, 0.0386], ["Ge", 0.8795, 0.6323, 0.0514], ["Si", 0.0477, 0.2312, 0.9896], ["Ge", 0.2518, 0.0416, 0.9976], ["Si", 0.0127, 0.7409, 0.0099], ["Ge", 0.2205, 0.5228, 0.0007], ["Si", 0.529, 0.2413, 0.9948], ["Ge", 0.742, 0.0358, 0.997], ["Si", 0.5338, 0.7308, 0.9964], ["Ge", 0.7454, 0.5295, 0.0046], ["O", 0.0905, 0.0881, 0.4492], ["Si", 0.4841, 0.0304, 0.6272], ["B", 0.7893, 0.1064, 0.6718], ["O", 0.6828, 0.6444, 0.7532], ["B", 0.4595, 0.4282, 0.7069], ["O", 0.4956, 0.5422, 0.7163], ["O", 0.8243, 0.3369, 0.904], ["O", 0.5729, 0.0473, 0.8021], ["O", 0.5483, 0.3102, 0.7971], ["O", 0.3721, 0.3214, 0.5398], ["O", 0.8753, 0.7811, 0.8899], ["O", 0.3614, 0.1732, 0.8074], ["O", 0.2294, 0.7671, 0.7422], ["O", 0.6364, 0.7896, 0.8893], ["Si", 0.6551, 0.6614, 0.8016], ["O", 0.3927, 0.8448, 0.6908], ["Si", 0.3646, 0.0189, 0.9028], ["O", 0.1278, 0.2153, 0.5469], ["Si", 0.0259, 0.3585, 0.639], ["O", 0.282, 0.8007, 0.4813], ["O", 0.9022, 0.8978, 0.4494], ["O", 0.3198, 0.2885, 0.8809], ["Si", 0.415, 0.8298, 0.4993], ["O", 0.9238, 0.1248, 0.8869], ["O", 0.6235, 0.3076, 0.535], ["O", 0.1718, 0.9541, 0.6805], ["O", 0.9913, 0.1134, 0.9663], ["O", 0.9989, 0.2213, 0.7616], ["Si", 0.3388, 0.6045, 0.849], ["O", 0.9163, 0.5143, 0.7316], ["Si", 0.9963, 0.1869, 0.5691], ["O", 0.0513, 0.457, 0.6032], ["O", 0.2094, 0.6178, 0.5765], ["O", 0.4245, 0.8964, 0.8844], ["O", 0.6819, 0.157, 0.6835], ["O", 0.5795, 0.9041, 0.7358], ["O", 0.6278, 0.1423, 0.9798], ["Si", 0.5119, 0.6488, 0.564], ["Si", 0.6271, 0.6036, 0.7092], ["Si", 0.2853, 0.8869, 0.6593], ["O", 0.7922, 0.1038, 0.7767], ["Si", 0.2277, 0.4611, 0.6882], ["O", 0.6043, 0.7241, 0.6821], ["Si", 0.1044, 0.5267, 0.5633], ["O", 0.0121, 0.8593, 0.7173], ["O", 0.1001, 0.7104, 0.9121], ["Si", 0.8735, 0.5823, 0.5176], ["O", 0.7999, 0.9983, 0.9454], ["O", 0.9687, 0.0434, 0.5739], ["O", 0.0066, 0.4979, 0.903], ["O", 0.4702, 0.1241, 0.8999], ["O", 0.7707, 0.7088, 0.826], ["Si", 0.0884, 0.7981, 0.7548], ["Si", 0.268, 0.1921, 0.8468], ["Si", 0.5006, 0.3892, 0.5286], ["O", 0.7962, 0.3143, 0.7333], ["O", 0.2829, 0.5418, 0.6508], ["O", 0.8, 0.7106, 0.5196], ["O", 0.248, 0.2658, 0.4779], ["O", 0.2134, 0.5571, 0.8671], ["O", 0.4719, 0.707, 0.5189], ["Si", 0.5377, 0.8508, 0.6903], ["Si", 0.8991, 0.9666, 0.6101], ["O", 0.877, 0.2521, 0.548], ["O", 0.5619, 0.7802, 0.8049], ["O", 0.6464, 0.9017, 0.5364], ["Si", 0.848, 0.2371, 0.8692], ["Si", 0.2722, 0.8215, 0.7875], ["O", 0.4348, 0.6578, 0.8829], ["O", 0.1888, 0.1892, 0.9855], ["O", 0.1404, 0.3572, 0.6699], ["O", 0.1289, 0.6246, 0.446], ["Si", 0.4506, 0.2702, 0.904], ["O", 0.0012, 0.3401, 0.9602], ["O", 0.4864, 0.8922, 0.4601], ["O", 0.3508, 0.9718, 0.6248], ["O", 0.4208, 0.6818, 0.6017], ["O", 0.619, 0.5317, 0.8214], ["O", 0.2212, 0.5101, 0.945], ["O", 0.9376, 0.7759, 0.9681], ["O", 0.7204, 0.5115, 0.688], ["Si", 0.987, 0.7968, 0.9212], ["Si", 0.4884, 0.1819, 0.7851], ["O", 0.4817, 0.7804, 0.9522], ["O", 0.0265, 0.6759, 0.7718], ["O", 0.4653, 0.302, 0.9531], ["O", 0.882, 0.1127, 0.7004], ["Si", 0.9137, 0.4215, 0.9318], ["O", 0.9863, 0.9125, 0.6459], ["O", 0.5743, 0.9424, 0.6537], ["O", 0.9185, 0.5393, 0.4715], ["Si", 0.9316, 0.0427, 0.9287], ["O", 0.9013, 0.3858, 0.6629], ["O", 0.642, 0.6224, 0.4438], ["O", 0.4313, 0.9316, 0.5355], ["O", 0.6156, 0.107, 0.4483], ["O", 0.543, 0.3477, 0.6931], ["Si", 0.7223, 0.0662, 0.8186], ["O", 0.1358, 0.8784, 0.7957], ["O", 0.8248, 0.5059, 0.9576], ["O", 0.7238, 0.1773, 0.8505], ["O", 0.2601, 0.0628, 0.87], ["O", 0.1452, 0.2393, 0.8269], ["Si", 0.042, 0.5403, 0.7542], ["O", 0.228, 0.7697, 0.6375], ["Si", 0.4955, 0.7791, 0.9022], ["O", 0.6362, 0.6329, 0.9844], ["O", 0.5476, 0.0426, 0.5822], ["O", 0.3974, 0.4875, 0.8256], ["Si", 0.2858, 0.6506, 0.6174], ["O", 0.3117, 0.9958, 0.9485], ["Si", 0.2282, 0.3061, 0.5252], ["O", 0.0097, 0.2303, 0.617], ["Si", 0.5267, 0.4217, 0.8311], ["O", 0.1498, 0.54, 0.7203], ["Si", 0.8667, 0.1886, 0.7436], ["O", 0.7834, 0.2897, 0.4753], ["O", 0.313, 0.7135, 0.8171], ["Si", 0.8316, 0.4297, 0.7041], ["O", 0.7915, 0.4695, 0.5326], ["O", 0.069, 0.4377, 0.7888], ["B", 0.0549, 0.9113, 0.6809], ["Si", 0.5238, 0.9038, 0.7819], ["O", 0.7567, 0.9397, 0.8391], ["O", 0.5399, 0.3572, 0.8765], ["Si", 0.0358, 0.3015, 0.8023], ["O", 0.6417, 0.7019, 0.5781], ["O", 0.3807, 0.9197, 0.7842], ["Si", 0.7686, 0.3259, 0.5239], ["O", 0.1628, 0.437, 0.5288], ["O", 0.9173, 0.3018, 0.8314], ["O", 0.513, 0.5048, 0.5589], ["O", 0.5005, 0.4419, 0.4801], ["B", 0.5435, 0.9585, 0.5512], ["O", 0.3414, 0.3957, 0.7104], ["O", 0.8028, 0.0546, 0.6339], ["Si", 0.1348, 0.5676, 0.9093], ["O", 0.1134, 0.6423, 0.9987], ["O", 0.4928, 0.1566, 0.736], ["O", 0.8302, 0.8563, 0.5866], ["O", 0.025, 0.9361, 0.9168], ["Si", 0.7588, 0.8076, 0.863], ["Si", 0.7338, 0.7952, 0.5554], ["O", 0.4687, 0.1562, 0.6522], ["O", 0.9941, 0.6025, 0.5444], ["Si", 0.5474, 0.2035, 0.6911]]}, "structure_after_r2scan": {"lattice_angstrom": [[11.106, 0.0, 0.0], [0.0, 11.106, 0.0], [0.0, 0.0, 32.11]], "sites_fractional": [["Si", 0.9832, 0.9781, 0.426], ["Ge", 0.1853, 0.1896, 0.4313], ["Si", 0.0166, 0.5351, 0.4332], ["Ge", 0.2331, 0.7338, 0.4317], ["Si", 0.5246, 0.9997, 0.4291], ["Ge", 0.7185, 0.2175, 0.4301], ["Si", 0.5493, 0.5226, 0.4393], ["Ge", 0.7656, 0.7617, 0.424], ["Si", 0.1048, 0.367, 0.3947], ["Ge", 0.367, 0.1121, 0.3936], ["Si", 0.1199, 0.8666, 0.3867], ["Ge", 0.3887, 0.6163, 0.3963], ["Si", 0.6165, 0.3728, 0.3914], ["Ge", 0.871, 0.1198, 0.3876], ["Si", 0.6242, 0.8755, 0.3832], ["Ge", 0.8858, 0.6224, 0.3842], ["Si", 0.9956, 0.2498, 0.3462], ["Ge", 0.2461, 0.9952, 0.3454], ["Si", 0.0032, 0.7499, 0.3425], ["Ge", 0.2468, 0.4939, 0.3509], ["Si", 0.4931, 0.2466, 0.3484], ["Ge", 0.7483, 0.0001, 0.3426], ["Si", 0.4974, 0.7425, 0.3465], ["Ge", 0.744, 0.494, 0.3463], ["Si", 0.1223, 0.125, 0.3026], ["Ge", 0.3778, 0.375, 0.3026], ["Si", 0.1223, 0.625, 0.3026], ["Ge", 0.3778, 0.875, 0.3026], ["Si", 0.6223, 0.125, 0.3026], ["Ge", 0.8778, 0.375, 0.3026], ["Si", 0.6223, 0.625, 0.3026], ["Ge", 0.8778, 0.875, 0.3026], ["Si", 0.0027, 0.0, 0.2594], ["Ge", 0.2472, 0.25, 0.2594], ["Si", 0.0027, 0.5, 0.2594], ["Ge", 0.2472, 0.75, 0.2594], ["Si", 0.5027, 0.0, 0.2594], ["Ge", 0.7472, 0.25, 0.2594], ["Si", 0.5027, 0.5, 0.2594], ["Ge", 0.7472, 0.75, 0.2594], ["Si", 0.1223, 0.375, 0.2162], ["Ge", 0.3778, 0.125, 0.2162], ["Si", 0.1223, 0.875, 0.2162], ["Ge", 0.3778, 0.625, 0.2162], ["Si", 0.6223, 0.375, 0.2162], ["Ge", 0.8778, 0.125, 0.2162], ["Si", 0.6223, 0.875, 0.2162], ["Ge", 0.8778, 0.625, 0.2162], ["Si", 0.0027, 0.25, 0.1729], ["Ge", 0.2472, 0.0, 0.1729], ["Si", 0.0027, 0.75, 0.1729], ["Ge", 0.2472, 0.5, 0.1729], ["Si", 0.5027, 0.25, 0.1729], ["Ge", 0.7472, 0.0, 0.1729], ["Si", 0.5027, 0.75, 0.1729], ["Ge", 0.7472, 0.5, 0.1729], ["Si", 0.1223, 0.125, 0.1297], ["Ge", 0.3778, 0.375, 0.1297], ["Si", 0.1223, 0.625, 0.1297], ["Ge", 0.3778, 0.875, 0.1297], ["Si", 0.6223, 0.125, 0.1297], ["Ge", 0.8778, 0.375, 0.1297], ["Si", 0.6223, 0.625, 0.1297], ["Ge", 0.8778, 0.875, 0.1297], ["Si", 0.9978, 0.0058, 0.0869], ["Ge", 0.2477, 0.2538, 0.0861], ["Si", 0.0039, 0.4974, 0.0886], ["Ge", 0.2485, 0.7542, 0.0845], ["Si", 0.5047, 0.9998, 0.0858], ["Ge", 0.746, 0.2528, 0.0861], ["Si", 0.4989, 0.5017, 0.0852], ["Ge", 0.7397, 0.7586, 0.0878], ["Si", 0.1097, 0.3667, 0.0434], ["Ge", 0.3903, 0.1345, 0.0442], ["Si", 0.1232, 0.8916, 0.0431], ["Ge", 0.3779, 0.6254, 0.0395], ["Si", 0.6215, 0.3778, 0.0416], ["Ge", 0.8822, 0.1361, 0.0426], ["Si", 0.6204, 0.8782, 0.0393], ["Ge", 0.8769, 0.6306, 0.0521], ["Si", 0.0294, 0.2149, 0.9938], ["Ge", 0.243, 0.0375, 0.0013], ["Si", 0.0113, 0.74, 0.0117], ["Ge", 0.2124, 0.5181, 0.0027], ["Si", 0.5245, 0.2369, 0.9975], ["Ge", 0.7356, 0.0282, 0.9987], ["Si", 0.5279, 0.7253, 0.9988], ["Ge", 0.7423, 0.5267, 0.0062], ["O", 0.0782, 0.0734, 0.45], ["Si", 0.4819, 0.012, 0.6268], ["B", 0.7846, 0.084, 0.6745], ["O", 0.6762, 0.621, 0.7547], ["B", 0.4592, 0.4049, 0.7056], ["O", 0.4932, 0.5191, 0.7156], ["O", 0.8047, 0.3326, 0.9029], ["O", 0.5643, 0.0301, 0.803], ["O", 0.5364, 0.2952, 0.7986], ["O", 0.3668, 0.3155, 0.5387], ["O", 0.8516, 0.7576, 0.8949], ["O", 0.3515, 0.1578, 0.8103], ["O", 0.2259, 0.75, 0.7421], ["O", 0.6176, 0.7767, 0.8886], ["Si", 0.6456, 0.6443, 0.8025], ["O", 0.3865, 0.8251, 0.6894], ["Si", 0.3505, 0.0073, 0.9057], ["O", 0.1227, 0.2024, 0.5471], ["Si", 0.021, 0.3407, 0.6378], ["O", 0.2771, 0.8, 0.4812], ["O", 0.8818, 0.8819, 0.4448], ["O", 0.3092, 0.276, 0.8835], ["Si", 0.4112, 0.8257, 0.4982], ["O", 0.9143, 0.1228, 0.8898], ["O", 0.6184, 0.3011, 0.5349], ["O", 0.1695, 0.9383, 0.6795], ["O", 0.9988, 0.0878, 0.9668], ["O", 0.9928, 0.202, 0.7639], ["Si", 0.3259, 0.5901, 0.8507], ["O", 0.9212, 0.4924, 0.7282], ["Si", 0.9904, 0.1751, 0.5686], ["O", 0.0459, 0.4387, 0.602], ["O", 0.2051, 0.5973, 0.5761], ["O", 0.4067, 0.8835, 0.8871], ["O", 0.6761, 0.126, 0.6893], ["O", 0.5687, 0.8886, 0.7354], ["O", 0.6248, 0.1398, 0.9826], ["Si", 0.505, 0.6405, 0.5627], ["Si", 0.6237, 0.5835, 0.7098], ["Si", 0.2808, 0.8695, 0.6576], ["O", 0.7844, 0.0869, 0.7781], ["Si", 0.2265, 0.4436, 0.6875], ["O", 0.5996, 0.7051, 0.6838], ["Si", 0.0972, 0.5105, 0.5619], ["O", 0.0094, 0.842, 0.7153], ["O", 0.0806, 0.694, 0.9124], ["Si", 0.8698, 0.5727, 0.5163], ["O", 0.791, 0.9938, 0.9466], ["O", 0.9566, 0.0323, 0.5729], ["O", 0.9988, 0.475, 0.905], ["O", 0.4581, 0.1107, 0.9026], ["O", 0.7589, 0.6944, 0.8274], ["Si", 0.0837, 0.7802, 0.7531], ["Si", 0.2571, 0.1796, 0.8496], ["Si", 0.4962, 0.3837, 0.527], ["O", 0.7941, 0.2969, 0.7335], ["O", 0.2787, 0.5279, 0.6507], ["O", 0.7991, 0.7028, 0.5194], ["O", 0.2447, 0.2448, 0.4782], ["O", 0.2001, 0.5436, 0.8683], ["O", 0.4643, 0.7011, 0.5185], ["Si", 0.5314, 0.8316, 0.6898], ["Si", 0.8921, 0.9541, 0.6097], ["O", 0.8711, 0.2467, 0.5504], ["O", 0.5522, 0.7632, 0.8039], ["O", 0.6454, 0.8939, 0.5359], ["Si", 0.8344, 0.2285, 0.8703], ["Si", 0.2638, 0.8052, 0.7878], ["O", 0.4188, 0.6446, 0.8851], ["O", 0.1763, 0.1835, 0.9917], ["O", 0.1323, 0.3446, 0.6702], ["O", 0.1268, 0.6203, 0.4483], ["Si", 0.4406, 0.2571, 0.9065], ["O", 0.9705, 0.3134, 0.9617], ["O", 0.4848, 0.8898, 0.4604], ["O", 0.3483, 0.9542, 0.6238], ["O", 0.415, 0.671, 0.6015], ["O", 0.6073, 0.5168, 0.8234], ["O", 0.2102, 0.5016, 0.9467], ["O", 0.9341, 0.7773, 0.9705], ["O", 0.7188, 0.4938, 0.6886], ["Si", 0.9708, 0.784, 0.9219], ["Si", 0.4769, 0.1665, 0.7871], ["O", 0.4719, 0.7688, 0.9541], ["O", 0.0217, 0.6575, 0.7695], ["O", 0.4576, 0.2922, 0.9551], ["O", 0.8792, 0.0928, 0.7022], ["Si", 0.8983, 0.4066, 0.9331], ["O", 0.9836, 0.9015, 0.6445], ["O", 0.5698, 0.9204, 0.6528], ["O", 0.9189, 0.5296, 0.4712], ["Si", 0.9243, 0.0322, 0.9295], ["O", 0.8939, 0.3632, 0.6611], ["O", 0.6505, 0.6265, 0.4465], ["O", 0.4299, 0.9245, 0.5356], ["O", 0.6126, 0.1026, 0.4491], ["O", 0.5456, 0.3236, 0.695], ["Si", 0.7135, 0.05, 0.82], ["O", 0.1266, 0.8609, 0.7943], ["O", 0.8172, 0.4999, 0.9583], ["O", 0.713, 0.1624, 0.8513], ["O", 0.2464, 0.0514, 0.8728], ["O", 0.1347, 0.2274, 0.8296], ["Si", 0.0417, 0.5208, 0.7535], ["O", 0.2202, 0.7526, 0.6366], ["Si", 0.4792, 0.7666, 0.9041], ["O", 0.6332, 0.6311, 0.9866], ["O", 0.5475, 0.0314, 0.5828], ["O", 0.3857, 0.4732, 0.8274], ["Si", 0.2809, 0.6346, 0.6163], ["O", 0.2972, 0.9881, 0.9513], ["Si", 0.2232, 0.2926, 0.5242], ["O", 0.01, 0.2103, 0.6173], ["Si", 0.5147, 0.4068, 0.8328], ["O", 0.1573, 0.5189, 0.7229], ["Si", 0.8614, 0.1702, 0.7451], ["O", 0.7842, 0.2756, 0.4765], ["O", 0.3024, 0.698, 0.8179], ["Si", 0.8298, 0.4094, 0.7029], ["O", 0.7863, 0.4618, 0.5318], ["O", 0.0601, 0.4218, 0.7898], ["B", 0.0523, 0.8966, 0.6793], ["Si", 0.5147, 0.8879, 0.7816], ["O", 0.7478, 0.9244, 0.8411], ["O", 0.529, 0.3425, 0.8779], ["Si", 0.0257, 0.2865, 0.8041], ["O", 0.6346, 0.6939, 0.5771], ["O", 0.3719, 0.904, 0.7852], ["Si", 0.7638, 0.3178, 0.5239], ["O", 0.1528, 0.4214, 0.5271], ["O", 0.9047, 0.2891, 0.8316], ["O", 0.5064, 0.4966, 0.5588], ["O", 0.5008, 0.4417, 0.4798], ["B", 0.5423, 0.9499, 0.5506], ["O", 0.3411, 0.3719, 0.7067], ["O", 0.7967, 0.0381, 0.6358], ["Si", 0.1218, 0.5526, 0.9108], ["O", 0.1117, 0.6431, 0.9992], ["O", 0.4812, 0.1387, 0.7382], ["O", 0.8231, 0.8421, 0.5877], ["O", 0.0039, 0.9214, 0.9111], ["Si", 0.7442, 0.7914, 0.8649], ["Si", 0.7292, 0.7848, 0.5545], ["O", 0.4665, 0.134, 0.6541], ["O", 0.9875, 0.5903, 0.5452], ["Si", 0.5429, 0.1792, 0.6936]]}, "definitions": "The barrier for holes is the channel's valence edge less the insulator's, and that for electrons is the insulator's conduction edge less the channel's. By our own rule, the glass's valence edge passes over one filled level for every 20 anions, which in oxides usually puts it 0.2 to 0.7 eV under the highest, and with nitrogen can put it further. Its conduction edge passes over up to as many empty levels that are spread over fewer than ten atoms.", "run_times": ["r²SCAN and HSE06 on the channel's crystal in our DFT code (8 atoms): 40 s on 16 vCPUs (AMD EPYC).", "melt, quench and vibrations of the glass with PET-MAD, 6 runs (118 atoms): 2,269 to 2,342 s each on 4 vCPUs (AMD EPYC).", "r²SCAN relaxation of the glass in our DFT code, 6 runs (118 atoms): 123 to 298 s each on 16 vCPUs (AMD EPYC).", "levels of the glass in our DFT code, once with HSE06 and twice with dielectric-dependent PBE0, 6 runs (118 atoms): 240 to 403 s each on 16 vCPUs (AMD EPYC, Intel Xeon).", "melt and quench of the insulator on the channel with PET-MAD, 10 runs (234 atoms): 546 to 1,451 s each on 16 vCPUs (AMD EPYC, Intel Xeon).", "r²SCAN relaxation of the stack in our DFT code, 10 runs (234 atoms): 187 to 462 s each on 16 vCPUs (AMD EPYC, Intel Xeon)."]}